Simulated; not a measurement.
{"formula": "CaZrO3", "space_group": "Pnma", "property": "the elastic constants, and the bulk, shear and Young's moduli, in a hybrid", "method": {"name": "small strains in a hybrid, starting from the crystal as relaxed in PBE0", "program": "dft", "run_in": "PBE0", "as_run": ["The DFT code strained the relaxed crystal in PBE0. Its stresses are corrected for a coarse k-mesh by runs of r²SCAN."], "in_general": "The crystal is strained slightly along each independent direction, in the hybrid that relaxed it and its own magnetic order. Each cell's atoms are relaxed on a coarse k-mesh, and r²SCAN's change of stress on a fine one corrects for that, except in a magnetic or correlated insulator, or where a strain nearly closes r²SCAN's gap. The moduli are Hill's means at 0 K. The DFT code relaxes the crystal and each strained cell's atoms, and gives the stresses. Our own scripts combine them and fit the constants."}, "notes": ["The DFT code strained the relaxed crystal in PBE0. Its stresses are corrected for a coarse k-mesh by runs of r²SCAN."], "structure": {"cell": {"a": 5.756, "b": 8.004, "c": 5.576}, "sites": [["Ca", "4c", 0.0497, 0.25, 0.4868], ["Zr", "4a", 0, 0, 0], ["O", "4c", 0.4593, 0.25, 0.6057], ["O", "8d", 0.201, 0.5562, 0.6986]], "relaxed_in": "PBE0", "starting_structure": "a measured one from the Crystallography Open Database"}, "values": {"bulk_modulus_in_GPa": 164, "shear_modulus_in_GPa": 96, "Young's_modulus_in_GPa": 241}, "notes_on_the_results": {"notes": ["Elastic constants in GPa (atoms relaxed under strains of about 1%, x along a and y in the plane of a and b): C₁₁ = 313, C₁₂ = 91.1, C₁₃ = 117, C₂₂ = 297, C₂₃ = 90.4, C₃₃ = 275, C₄₄ = 87.0, C₅₅ = 100, C₆₆ = 97.7.", "A polycrystal, by Hill's mean: bulk modulus 164 GPa, shear modulus 95.7 GPa, Young's modulus 241 GPa, Poisson's ratio 0.26.", "Held at PBE0's lattice and not its own, and with its atoms relaxed, r²SCAN gives a bulk modulus of 166 GPa and a shear modulus of 94.1 GPa."]}, "run_times": {"this_calculation": ["r²SCAN relaxation in a fixed cell for the elastic constants, 7 runs (20 atoms, 72 k-points): from 9 s to 19 s (both of those: 4 steps) on 16 vCPUs, summing to 92 s.", "PBE0 relaxation in a fixed cell for the elastic constants, 6 runs (20 atoms, 18 k-points): from 14 s (2 steps) to 48 s (3 steps) on 16 vCPUs, summing to 3.0 min.", "r²SCAN single point for the elastic constants, 12 runs (20 atoms): from 4 s (18 k-points) to 9 s (72 k-points) on 4 vCPUs (AMD EPYC), summing to 83 s.", "Together these used 78 vCPU-minutes."]}}